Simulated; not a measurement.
{"formula": "YCu3V4O12", "space_group": "C2/m", "property": "Raman spectrum", "method": {"name": "harmonic modes at Γ, from force constants by displacements in r²SCAN+U", "program": "The DFT code, with our own scripts for the modes and their symmetries", "known_error": "In our tests on 8 metals, half of 23 measured Raman lines were met within 2.1%, but three were 13 to 15% off."}, "notes": ["Only a few kinds of bond are examined in naming a mode's motion, so it may also stretch others.", "The lines' areas aren't calculated.", "Scattering by magnons is left out.", "The k-points can move a metal's low modes far: in our tests a denser mesh raised one by half in one metal, and made a large imaginary one real in another.", "The remaining notes are on the crystal's structure and ground state.", "The crystal's structure is within 0.1 Å of space group Im-3.", "r²SCAN binds monovalent Cu in oxides too weakly against divalent Cu and the metal, by about 0.1 eV for each Cu atom in our test against measurement. So it makes Cu₂O unstable against CuO and Cu, though the real one is stable.", "r²SCAN+U can choose the wrong magnetic order, or give one to a crystal that really has none.", "With a U, an order of the d orbitals can distort a crystal far more than it really does."], "caution": "Some of these results are doubtful; see the notes after them.", "values": {"lines_allowed_by_symmetry": 18, "strongest_line_cm-1": null, "strongest_line_percent_of_area": null, "strongest_line_efficiency_1e-9_per_cm_per_sr": null, "total_efficiency_1e-9_per_cm_per_sr": null, "lines": [{"frequency_cm-1": 122, "symmetry": "Bg", "kinetic_energy_and_motion": "O 100%; stretches V–O"}, {"frequency_cm-1": 283, "symmetry": "Bg", "kinetic_energy_and_motion": "O 100%"}, {"frequency_cm-1": 288, "symmetry": "Ag", "kinetic_energy_and_motion": "O 100%"}, {"frequency_cm-1": 290, "symmetry": "Bg", "kinetic_energy_and_motion": "O 100%"}, {"frequency_cm-1": 291, "symmetry": "Ag", "kinetic_energy_and_motion": "O 100%"}, {"frequency_cm-1": 301, "symmetry": "Ag", "kinetic_energy_and_motion": "O 100%"}, {"frequency_cm-1": 340, "symmetry": "Bg", "kinetic_energy_and_motion": "O 100%; stretches Cu–O"}, {"frequency_cm-1": 379, "symmetry": "Bg", "kinetic_energy_and_motion": "O 100%; stretches Cu–O"}, {"frequency_cm-1": 391, "symmetry": "Ag", "kinetic_energy_and_motion": "O 100%; stretches Cu–O"}, {"frequency_cm-1": 438, "symmetry": "Ag", "kinetic_energy_and_motion": "O 100%"}, {"frequency_cm-1": 478, "symmetry": "Ag", "kinetic_energy_and_motion": "O 100%"}, {"frequency_cm-1": 510, "symmetry": "Ag", "kinetic_energy_and_motion": "O 100%; stretches V–O and Cu–O"}, {"frequency_cm-1": 513, "symmetry": "Bg", "kinetic_energy_and_motion": "O 100%; stretches V–O"}, {"frequency_cm-1": 526, "symmetry": "Ag", "kinetic_energy_and_motion": "O 100%; stretches Cu–O"}, {"frequency_cm-1": 549, "symmetry": "Ag", "kinetic_energy_and_motion": "O 100%; stretches Cu–O"}, {"frequency_cm-1": 558, "symmetry": "Bg", "kinetic_energy_and_motion": "O 100%; stretches V–O"}, {"frequency_cm-1": 621, "symmetry": "Ag", "kinetic_energy_and_motion": "O 100%; stretches V–O"}, {"frequency_cm-1": 651, "symmetry": "Bg", "kinetic_energy_and_motion": "O 100%; stretches V–O"}], "optical_modes_by_where_symmetry_allows_them": {"Raman": "10Ag + 8Bg", "infrared": "17Au + 22Bu"}}, "structure": {"cell": {"a": 10.331, "b": 7.304, "c": 7.287, "beta": 134.69}, "sites": [["Y", "2a", 0, 0, 0], ["Cu", "2b", 0, 0.5, 0], ["Cu", "2c", 0, 0, 0.5], ["Cu", "2d", 0, 0.5, 0.5], ["V", "4e", 0.25, 0.25, 0], ["V", "4f", 0.25, 0.25, 0.5], ["O", "4i", 0.298, 0, 0.4789], ["O", "4i", 0.2995, 0, 0.1247], ["O", "8j", 0.0021, 0.1777, 0.2999], ["O", "8j", 0.178, 0.2964, 0.1725]], "relaxed_in": "r²SCAN+U (U = 1 eV on V)", "starting_structure": "a calculated one from the Materials Cloud three-dimensional crystals database, as copied in the data set Massive Atomic Diversity"}, "ground_state": {"method": "r²SCAN+U", "program": "dft", "energy_above_hull_meV_per_atom": 41, "magnetic_order": "ferrimagnetic"}, "notes_on_the_results": {"notes": ["In frozen waves, with the same functional and other k-points, the mode nearest to the one at 122 cm⁻¹ lies at 132, so that frequency is doubtful.", "In r²SCAN+U the crystal has no gap, so any laser would be in resonance.", "A separate calculation of its harmonic spectrum, by frozen waves, found no imaginary mode at its own wavevectors.", "The remaining notes are on the crystal's structure and ground state.", "The crystal's relaxation began in space group Im-3 with 20 atoms in the primitive cell, and didn't keep that symmetry.", "The crystal comes out as a metal with its U, which suits insulators: a U favours moments, and an order of charges or orbitals that would open a gap can be missed."]}, "run_times": {"this_property": ["r²SCAN+U finite-difference Γ-point phonons with their ground state (20 atoms, 500 k-points, spin-polarised): 1.9 h on 16 vCPUs (Intel Xeon)."]}}